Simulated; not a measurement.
{"reaction": "[Cr(H₂O)₆]³⁺ + C₂H₃O₂⁻ ⇌ [Cr(C₂H₃O₂)(H₂O)₅]²⁺ + H₂O", "what": "Binding of C₂H₃O₂⁻, to give Cr(III) with 1 × acetate, at a net charge of +2", "ligand": {"name": "acetate", "as_a_neutral_molecule": "C₂H₄O₂", "SMILES_without_its_movable_protons,_and_with_its_donors_numbered": "[O-:1]C(C)=[O:2]"}, "about": "An equilibrium in water at 25 °C and infinite dilution, of the sort that decides what wet etches, cleans and polishes dissolve and keep in solution. A complex here has one central atom, and is given in its lowest form found, with whatever number of bound waters that has. Ions and ligands are crossed to fill series, so many of these species would really precipitate, polymerise or react further, or form too slowly to be seen, and none of that is considered.", "series": ["Binding of C₂H₃O₂⁻, to give M(III) with 1 × acetate, at a net charge of +2", "Binding of L, with a charge of −1, to give Cr(III) with 1 × L, at a net charge of +2", "Binding of C₂H₃O₂⁻, to give Cr(III) with n × acetate, at a net charge of +3 − n"], "method": {"solvent": "There are two models of the water, both inside a continuum. The fuller one gives each solute 12 explicit outer waters, beyond any that are bound to its centre. The other has no outer waters. The continuum has no hydrogen bonds, and hydrates small or highly charged ions too weakly, so without outer waters a reaction that neutralises charge is often too favourable by many powers of ten.", "structures": "The learned potential OrbMol-v2, with a cheap continuum and corrections from DFT, searched the number of bound waters, the donors, the protons' places, the shape and the conformation. The lowest forms were then relaxed in B3LYP-D4 by PySCF, in C-PCM water with SMD's radii, with def2-SVP on H to F, def2-TZVP on heavier atoms (less the main groups' f functions), and diffuse functions on N, chalcogens and halogens. They were ranked by their free energy in ωB97M-V, the main method, less 8 kJ/mol for each bound water, which is our estimate of its gain from outer waters. The lowest was given outer waters, as were any close second and any likely form with one or two more bound waters, which may last only among outer ones. The lowest of those was then taken, by that method and the potential's vibrations, or by DFT's own where those were in doubt. It's used in every method. The model with no outer waters uses the form from which that cluster was begun, which needn't be its own lowest. Except under its clusters, a species is described below as it is with no outer waters.", "outer_waters": "The learned potential searched about 250 arrangements of the outer waters on that form, and B3LYP-D4 relaxed the whole of the likeliest cluster in which the solute keeps its protons and ligands. Its vibrations are from one-sided differences of DFT's forces, less the potential's estimate of their anharmonic error. A solute X has the chemical potential of X(H₂O)₁₂, less that of (H₂O)₁₂ at a twelfth of the liquid's concentration. One minimum so stands for the liquid's many arrangements. Bound waters may come off as it relaxes, which leaves more than 12 outer ones, and those further ones are subtracted at water's own chemical potential. The solute's conformation isn't searched again among the waters, so it may keep an inner hydrogen bond that they would really open. A free ligand, or an ion with only water's ligands, usually has the mean of two or three independent searches. Any CCSD(T) value with outer waters is ωB97M-V's, plus what CCSD(T) changes in the reaction without them, in which each proton is for this counted as H₃O⁺ less H₂O. There is none if a species has another form among the waters.", "free_energies": "All methods share the terms for nuclear motion: a rigid rotor with B3LYP-D4's unscaled harmonic vibrations, from differences of its forces, with Grimme's free-rotor entropy for modes under about 100 cm⁻¹. Small imaginary wavenumbers, which waters' nearly free turns often give, count as real. The terms include the spin's multiplicity and the symmetry number, which for a complex and its clusters is that of its donors on the nearest ideal polyhedron, halved if it's chiral and its ligand isn't. A linear complex has the whole molecule's, if that is larger. Other forms, conformers and orbital degeneracy aren't counted. Solutes are at 1 mol/L, and water is the pure liquid.", "energies": "Final energies are single points by PySCF, in the def2-TZVPD basis with density fitting, in SMD's continuum of water at 25 °C, with SMD18's radii for Br and I and at least 2 Å for each metal. Elements past Kr have def2's scalar-relativistic core potentials, and there is no other relativity, no spin–orbit coupling and no counterpoise correction. The second continuum is C-PCM, with 1.2 times the van der Waals radii (1.32 Å for H, and at least 2.4 Å for metals) and no surface tensions. The values in a vacuum are on the same structures. There most ions with two or more negative charges don't bind their last electrons, which only the basis holds in. Open shells are unrestricted. Several fillings of the centre's open shell were tried where its levels lie close.", "water": "With outer waters, a water molecule's chemical potential is the step from (H₂O)₁₂ to (H₂O)₁₃, by the means of about 16 searches of each. Without them, it's that of one molecule in the continuum, at 55.34 mol/L.", "properties": "Charges, spins and Wiberg's bond orders are of ωB97M-V's orbitals in SMD, in intrinsic atomic orbitals that are built on the free atoms' Hartree–Fock orbitals. The frontier levels are that calculation's too, where the lowest empty one is often a diffuse state, and the dipole is about the centre of mass.", "tests": "Of 464 species that were searched again with twice the starts, 13 came out over 14 kJ/mol lower with outer waters, which is 2.5 powers of ten in a constant, and 13 as much higher. The largest fall was 25 kJ/mol. Of 925 searches of outer waters on ions that had several, 1 ended over 25 kJ/mol above their middle one, or the lower of two. Such a stray is left out, but wouldn't be noticed in a complex with a ligand, which nearly always has only one. In 189 reactions with no outer waters, ωB97M-V/def2-QZVPPD was 2.9 kJ/mol from the main method on average (4.2% of their free energies' mean size). In 189 reactions with no outer waters, ωB97M-V by Psi4 was 0.9 kJ/mol from the main method on average (1.3% of their free energies' mean size).", "runs": "The runs below include those on rival forms, whose warnings needn't apply to the forms that are used."}, "results": [{"model": "with 12 outer waters", "equation": "[Cr(H₂O)₆]³⁺ + C₂H₃O₂⁻ ⇌ [Cr(C₂H₃O₂)(H₂O)₅]²⁺ + H₂O", "known_error": "Against 553 binding constants that were measured, or follow from measured constants, ωB97M-V's values with 12 outer waters were 2.5 powers of ten off on average (50% of their mean size), with a mean error of +1.8. The other methods' average misses were: PBE0-D3(BJ) 3.3, r²SCAN-D4 2.9, CCSD(T) 2.5 (on 131). Between like-charged cases that differ only in the ion or the ligand, the 2741 changes were off by 67% of their measured mean size, and 92% of the 1754 of a power of ten or more had the right sign. Within one oxidation state, the 2708 changes were off by 67% of their measured mean size, and 92% of the 1736 of a power of ten or more had the right sign. The check of ωB97M-V, whose marks were 2 powers of ten, 50% and 85%, was missed. For the 270 with a ligand that we class, like this one, as binding by one donor, the mean error was +0.3, with a standard deviation of 1.9. For the 51 with this case's charges, the mean error was +0.3, with a standard deviation of 2.1. For the 16 with this ion, the mean error was +0.8, with a standard deviation of 3.0. For the 17 with this ligand, the mean error was +0.6, with a standard deviation of 1.3.", "scatter": "Independent searches of one solute's outer waters scatter by about 6 kJ/mol, which here is a standard deviation of about 1.3 in the value.", "log₁₀ K of binding": {"ωB97M-V": 5.5, "PBE0-D3(BJ)": 5.1, "r²SCAN-D4": 5.2}, "agreement": "The 3 methods agree in sign, and span 0.4, or 7% of ωB97M-V's value. They share the structures and the model of the water, whose errors aren't in that spread."}, {"model": "with no outer waters", "equation": "[Cr(H₂O)₆]³⁺ + C₂H₃O₂⁻ ⇌ [Cr(C₂H₃O₂)(H₂O)₅]²⁺ + H₂O", "known_error": "Against 553 binding constants that were measured, or follow from measured constants, ωB97M-V's values with no outer waters were 9.3 powers of ten off on average (185% of their mean size), with a mean error of +9.3. The other methods' average misses were: PBE0-D3(BJ) 10.0, r²SCAN-D4 10.1, LC-ωPBE-D3(BJ) 10.4, CCSD(T) 9.1 (on 188). Between like-charged cases that differ only in the ion or the ligand, the 2741 changes were off by 121% of their measured mean size, and 93% of the 1754 of a power of ten or more had the right sign. Within one oxidation state, the 2708 changes were off by 120% of their measured mean size, and 93% of the 1736 of a power of ten or more had the right sign. The check of ωB97M-V, whose marks were 2 powers of ten, 50% and 85%, was missed. For the 270 with a ligand that we class, like this one, as binding by one donor, the mean error was +6.9, with a standard deviation of 5.1. For the 51 with this case's charges, the mean error was +10.5, with a standard deviation of 5.4. For the 16 with this ion, the mean error was +14.1, with a standard deviation of 9.2. For the 17 with this ligand, the mean error was +5.8, with a standard deviation of 2.4.", "log₁₀ K of binding": {"ωB97M-V": 15.3, "PBE0-D3(BJ)": 16.3, "r²SCAN-D4": 17.1, "LC-ωPBE-D3(BJ)": 15.6}, "agreement": "The 4 methods agree in sign, and span 1.8, or 12% of ωB97M-V's value. They share the structures and the model of the water, whose errors aren't in that spread.", "in_another_continuum": {"ωB97M-V in C-PCM": 24.8}}], "free_energy's_parts_kJ_per_mol": {"ωB97M-V energy in a vacuum": -1418.1, "ωB97M-V SMD solvation": 1315.2, "B3LYP-D4 nuclear motion, with spin and symmetry": 15.6, "total with no outer waters": -87.3, "ωB97M-V change to the model with outer waters": 56.1, "total with 12 outer waters": -31.2}, "species": [{"species": "[Cr(H₂O)₆]³⁺", "spin": "quartet", "spins_tried": ["quartet"], "ωB97M-V_⟨S²⟩": 3.763, "coordination_number": 6, "shape": "octahedral", "bonds_to_the_centre": [{"donor": "H₂O", "B3LYP-D4_lengths_Å": [1.988, 1.991, 1.991, 1.993, 1.995, 1.996], "ωB97M-V_bond_orders": [0.37, 0.37, 0.37, 0.37, 0.36, 0.36]}], "ωB97M-V_charges_e": {"Cr": 1.64, "H₂O, on average": 0.23}, "ωB97M-V_spin_on_the_centre": 2.94, "most_positive_proton": {"on": "O", "ωB97M-V_charge_e": 0.457, "B3LYP-D4_bond_length_Å": 0.974}, "ωB97M-V_levels_eV": {"highest filled": -12.449, "lowest empty": -0.584}, "ωB97M-V_dipole_D": 4.31, "ωB97M-V_SMD_solvation_energy_kJ_per_mol": -1988.0, "B3LYP-D4_zero_point_energy_kJ_per_mol": 400.4, "symmetry_number": 24, "searched": {"relaxations by the learned potential": 264, "constitutions ranked by DFT": 5, "forms that DFT began to relax": 3}, "its_clusters_with_outer_waters": [{"hydrogen_bonds_given_to_the_outer_waters": 12, "hydrogen_bonds_taken_from_them": 3, "ωB97M-V_charge_on_them_e": 1.01, "B3LYP-D4_bonds_to_the_centre_Å": {"H₂O": [1.98, 1.987, 1.99, 2.017, 2.017, 2.024]}, "ωB97M-V_chemical_potential_less_that_with_no_outer_waters_kJ_per_mol": -96.3}, {"hydrogen_bonds_given_to_the_outer_waters": 12, "hydrogen_bonds_taken_from_them": 2, "ωB97M-V_charge_on_them_e": 1.02, "B3LYP-D4_bonds_to_the_centre_Å": {"H₂O": [1.986, 1.995, 1.997, 2.0, 2.007, 2.009]}, "ωB97M-V_chemical_potential_less_that_with_no_outer_waters_kJ_per_mol": -104.4}, {"hydrogen_bonds_given_to_the_outer_waters": 12, "hydrogen_bonds_taken_from_them": 2, "ωB97M-V_charge_on_them_e": 1.03, "B3LYP-D4_bonds_to_the_centre_Å": {"H₂O": [1.986, 1.988, 1.999, 2.001, 2.006, 2.012]}, "ωB97M-V_chemical_potential_less_that_with_no_outer_waters_kJ_per_mol": -103.5}]}, {"species": "C₂H₃O₂⁻", "spin": "singlet", "ωB97M-V_most_negative_donor's_charge_e": -0.8, "ωB97M-V_levels_eV": {"highest filled": -9.431, "lowest empty": 1.207}, "ωB97M-V_dipole_D": 5.56, "ωB97M-V_SMD_solvation_energy_kJ_per_mol": -301.2, "B3LYP-D4_zero_point_energy_kJ_per_mol": 126.5, "symmetry_number": 1, "searched": {"relaxations by the learned potential": 132, "constitutions ranked by DFT": 1, "forms that DFT began to relax": 1}, "its_clusters_with_outer_waters": [{"hydrogen_bonds_given_to_the_outer_waters": 0, "hydrogen_bonds_taken_from_them": 5, "ωB97M-V_charge_on_them_e": -0.38, "ωB97M-V_chemical_potential_less_that_with_no_outer_waters_kJ_per_mol": -10.3}, {"hydrogen_bonds_given_to_the_outer_waters": 0, "hydrogen_bonds_taken_from_them": 6, "ωB97M-V_charge_on_them_e": -0.39, "ωB97M-V_chemical_potential_less_that_with_no_outer_waters_kJ_per_mol": -15.6}, {"hydrogen_bonds_given_to_the_outer_waters": 0, "hydrogen_bonds_taken_from_them": 5, "ωB97M-V_charge_on_them_e": -0.39, "ωB97M-V_chemical_potential_less_that_with_no_outer_waters_kJ_per_mol": -14.6}]}, {"species": "[Cr(C₂H₃O₂)(H₂O)₅]²⁺", "spin": "quartet", "spins_tried": ["quartet"], "ωB97M-V_⟨S²⟩": 3.765, "coordination_number": 6, "shape": "octahedral", "opposite_each_other": ["H₂O and H₂O", "H₂O and H₂O", "H₂O and carboxyl O of C₂H₃O₂"], "bonds_to_the_centre": [{"donor": "carboxyl O of C₂H₃O₂", "B3LYP-D4_lengths_Å": [1.92], "ωB97M-V_bond_orders": [0.5]}, {"donor": "H₂O", "B3LYP-D4_lengths_Å": [1.976, 2.013, 2.015, 2.016, 2.035], "ωB97M-V_bond_orders": [0.4, 0.34, 0.34, 0.33, 0.3]}], "ωB97M-V_charges_e": {"Cr": 1.59, "C₂H₃O₂": -0.53, "H₂O, on average": 0.19}, "ωB97M-V_spin_on_the_centre": 2.94, "most_positive_proton": {"on": "O", "ωB97M-V_charge_e": 0.452, "B3LYP-D4_bond_length_Å": 0.974}, "ωB97M-V_levels_eV": {"highest filled": -10.814, "lowest empty": -0.162}, "ωB97M-V_dipole_D": 12.93, "ωB97M-V_SMD_solvation_energy_kJ_per_mol": -943.2, "B3LYP-D4_zero_point_energy_kJ_per_mol": 466.4, "symmetry_number": 4, "searched": {"relaxations by the learned potential": 528, "constitutions ranked by DFT": 31, "forms that DFT began to relax": 9}, "B3LYP-D4_harmonic_wavenumbers_cm⁻¹": "29 42 75 99 115 141 152 157 164 176 183 190 197 203 230 236 266 323 384 394 415 422 441 456 468 489 512 527 565 613 677 702 716 726 748 763 943 1024 1046 1067 1332 1402 1407 1419 1530 1576 1583 1590 1601 1622 2723 3049 3131 3173 3710 3712 3715 3721 3755 3782 3784 3790 3795", "B3LYP-D4_atoms_Å": "Cr 0.000 0.000 0.000; O 0.288 1.493 -1.174; C -0.546 2.313 -1.736; C 0.084 3.413 -2.543; O -1.784 2.208 -1.625; H 0.721 2.971 -3.324; H 0.736 4.012 -1.887; H -0.681 4.054 -2.998; O -0.222 -1.583 1.260; O 2.002 -0.135 0.194; O -0.117 1.183 1.624; O 0.103 -1.329 -1.512; O -1.957 0.088 -0.252; H 0.045 -1.463 2.188; H 0.133 -2.443 0.974; H 2.357 -0.570 0.989; H 2.526 0.673 0.052; H 0.683 1.698 1.835; H -0.864 1.808 1.656; H 0.900 -1.280 -2.070; H -0.658 -1.361 -2.118; H -2.119 0.955 -0.776; H -2.510 0.095 0.548", "its_clusters_with_outer_waters": [{"hydrogen_bonds_given_to_the_outer_waters": 9, "hydrogen_bonds_taken_from_them": 2, "ωB97M-V_charge_on_them_e": 0.74, "B3LYP-D4_bonds_to_the_centre_Å": {"carboxyl O of C₂H₃O₂": [1.981], "H₂O": [1.989, 1.993, 1.995, 1.999, 2.015]}, "ωB97M-V_chemical_potential_less_that_with_no_outer_waters_kJ_per_mol": -67.9}], "the_first_cluster's_B3LYP-D4_atoms_Å": "Cr 0.000 0.000 0.000; O 0.998 1.192 -1.227; C 0.563 2.112 -2.031; C 1.630 2.933 -2.709; O -0.646 2.334 -2.234; H 2.409 2.274 -3.119; H 2.107 3.579 -1.954; H 1.201 3.559 -3.501; O -0.981 -1.168 1.292; O 1.741 -0.497 0.834; O -0.303 1.571 1.182; O 0.228 -1.571 -1.241; O -1.709 0.362 -0.964; H -0.883 -0.935 2.263; H -0.822 -2.155 1.209; H 1.833 -1.066 1.648; H 2.469 0.170 0.805; H 0.487 1.911 1.709; H -1.097 1.575 1.791; H 0.905 -2.226 -0.930; H -0.613 -2.104 -1.336; H -1.565 1.215 -1.473; H -2.525 0.393 -0.404; O -3.600 -0.084 0.889; H -4.463 -0.498 0.733; H -2.989 -0.804 1.137; O 3.309 1.609 0.322; H 4.204 1.582 -0.048; H 2.693 1.648 -0.440; O 1.846 -3.496 -0.217; H 2.205 -4.191 -0.792; H 2.603 -3.160 0.288; O -3.486 3.906 3.637; H -2.979 4.675 3.331; H -3.505 3.997 4.603; O 1.686 0.352 4.339; H 2.042 0.408 5.238; H 2.031 -0.491 3.959; O 1.776 2.427 2.533; H 2.481 2.247 1.878; H 1.859 1.717 3.213; O -1.925 -3.158 -1.239; H -2.751 -2.663 -1.124; H -1.721 -3.517 -0.352; O -0.909 -0.506 3.859; H -0.038 -0.116 4.104; H -1.513 0.256 3.708; O -0.160 -3.221 3.871; H -0.195 -3.714 4.705; H -0.627 -2.374 4.034; O 2.125 -1.986 2.998; H 1.378 -2.547 3.325; H 2.910 -2.553 2.980; O -0.554 -3.780 1.187; H 0.344 -3.820 0.790; H -0.428 -3.833 2.159; O -2.418 1.523 2.800; H -2.808 2.380 3.099; H -3.078 1.085 2.221"}], "run_times": ["a search by a learned potential (OrbMol-v2, with a cheap continuum), with single points by B3LYP-D4 in C-PCM water in PySCF, 4 runs (3 to 26 atoms): 18 to 507 s each on 8 vCPUs (AMD EPYC, Intel Xeon).", "relaxation of the likeliest forms by B3LYP-D4 in C-PCM water, in PySCF, 2 runs (19 to 23 atoms): 407 to 1,215 s each on 8 vCPUs (AMD EPYC, Intel Xeon).", "a search by a learned potential (OrbMol-v2, with a cheap continuum), with single points and forces by B3LYP-D4 in C-PCM water in PySCF, 3 runs (19 to 26 atoms): 285 to 861 s each on 8 vCPUs (AMD EPYC, Intel Xeon).", "relaxation of the likeliest forms by B3LYP-D4 in C-PCM water, in PySCF, 2 runs (3 to 7 atoms): 17 to 29 s each on 4 vCPUs (AMD EPYC).", "vibrations by B3LYP-D4 in C-PCM water, in PySCF, 2 runs (3 to 7 atoms): 5 to 31 s each on 4 vCPUs (AMD EPYC).", "def2-TZVPD single points in PySCF, in four functionals in SMD water, and in ωB97M-V also in C-PCM and a vacuum, 7 runs (3 to 23 atoms): 11 to 1,521 s each on 4 vCPUs (AMD EPYC).", "vibrations by B3LYP-D4 in C-PCM water, in PySCF, 2 runs (19 to 23 atoms): 349 to 911 s each on 16 vCPUs (AMD EPYC).", "a search of outer waters by a learned potential (OrbMol-v2, with a cheap continuum), 7 runs (43 to 59 atoms): 577 to 1,392 s each on 32 vCPUs (AMD EPYC, Intel Xeon).", "relaxation with outer waters by B3LYP-D4 in C-PCM water, in PySCF, 6 runs (43 to 55 atoms): 378 to 1,339 s each on 16 vCPUs (AMD EPYC, Intel Xeon).", "vibrations with outer waters by B3LYP-D4 in C-PCM water, in PySCF, 16 runs (43 to 59 atoms): 1,061 to 2,544 s each on 32 vCPUs (AMD EPYC, Intel Xeon).", "def2-TZVPD single points in PySCF, in three functionals in SMD water, 3 runs (55 atoms): 1,394 to 2,023 s each on 16 vCPUs (AMD EPYC, Intel Xeon).", "def2-TZVPD single points in PySCF, in three functionals in SMD water, 3 runs (43 atoms): 897 to 1,159 s each on 8 vCPUs (AMD EPYC).", "relaxation with outer waters by B3LYP-D4 in C-PCM water, in PySCF (59 atoms): 807 s on 32 vCPUs (AMD EPYC).", "def2-TZVPD single points in PySCF, in three functionals in SMD water (59 atoms): 1,400 s on 32 vCPUs (Intel Xeon)."]}